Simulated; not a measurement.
{"formula": "AgIn2SbTe2", "space_group": "Cmc2_1", "property": "point defect", "of": {"defect": "C on Sb's site"}, "method": {"name": "r²SCAN+rVV10 supercell at one k-point, searched from several starting structures in PBEsol, corrected for its size, and set against HSE06's band edges", "program": "VASP 6.6.1, with our DFT code for the band edges and the permittivity, and pydefect 0.10.1 for the correction", "known_error": "Twenty-four acceptors' levels were 0.26 eV from measured ones on average, and mostly too deep; formation energies were 0.5 eV off for Schottky and Frenkel pairs, nearly all in halides, and a like calculation of neutral oxygen vacancies was 0.8 eV off."}, "notes": ["Charges from +1 to −1 were calculated, in a supercell of 48 atoms whose images lie 10.9 Å apart. There, at one mean-value k-point, away from Γ, VASP relaxed nine defect structures with PBEsol, and then, with r²SCAN+rVV10, the best at each charge that the defect held. A relaxation stops, often at its first step in the second functional, once it is predicted to gain under 4 meV more in the first or 8 meV in the second, and that gain is counted. One that runs out of steps may have up to 50 meV left. The size correction (after Kumagai and Oba) uses a static permittivity of 13.1 to 16.0 by axis, from our DFT code's perturbation theory with r²SCAN. That functional gives this crystal a direct gap of only 0.37 eV, so the permittivity is a rough one, from a coarse k-mesh that avoids the points of high symmetry.", "The remaining notes are on the crystal's structure and ground state.", "r²SCAN+rVV10 puts Cu's and Ag's filled d levels too high, so such a compound's gap is typically 0.6 to 1.1 eV too narrow, and can close."], "caution": "Some of these results are doubtful; see the notes after them.", "structure": {"cell": {"a": 13.727, "b": 7.895, "c": 7.571}, "sites": [["Ag", "4a", 0, 0.1789, 0], ["In", "8b", 0.154, 0.3202, 0.4859], ["Sb", "4a", 0, 0.1376, 0.3532], ["Te", "8b", 0.168, 0.3369, 0.8666]], "relaxed_in": "r²SCAN+rVV10", "starting_structure": "a calculated one from the Alexandria database"}, "values": {"host_band_gap_eV": 0.47, "stable_charges": [0, -1], "transition_levels": [{"charges": "0/-1", "above_valence_band_eV": 0.2, "below_conduction_band_eV": 0.28}], "formation_energy_with_fermi_level_at_valence_band_top_eV": {"+1": 3.88, "0": 3.37, "-1": 3.57}, "formation_energy_with_fermi_level_in_mid_gap_eV": 3.33, "growth_for_these_energies": {"favours_the_defect": "most", "chemical_potentials_from_elements_at_0_K_eV": {"C": 0.0, "Sb": 0.0}, "in_equilibrium_with": ["the phases into which the crystal would decompose, in its place", "elemental C", "elemental Sb"]}, "unpaired_electrons": {"0": 1, "-1": 0}, "capture_of_a_carrier": {"charge_before": 0, "captures": "electron", "zero_phonon_line_eV": 0.28, "relaxation_energy_eV": 0.07, "mean_phonon_energy_meV": null, "huang_rhys_factor": null, "classical_barrier_to_nonradiative_capture_eV": null, "emission_peak_if_radiative_eV": 0.21, "emission_width_at_300_K_eV": 0.14}}, "ground_state": {"method": "r²SCAN+rVV10", "program": "our DFT code", "energy_above_hull_meV_per_atom": 85, "magnetic_order": "none"}, "notes_on_the_results": {"notes": ["Aligned by the mean electrostatic potential, HSE06's valence-band top lies 0.17 eV below r²SCAN+rVV10's, and its conduction-band bottom 0.06 eV above r²SCAN+rVV10's, whose gap is 0.24 eV with the supercell's settings. These values leave out spin–orbit coupling, which narrows the ground state's gap by 0.08 eV. Unless it is said below, a deep level stays put while those edges move, so its depth changes by that edge's shift.", "At a charge of −1, it has 2 Ag at 2.15 Å and 2 In at 2.15 Å, where Sb had 2 Ag at 2.69 to 2.73 Å and 2 In at 2.75 Å, and lies 0.4 Å off the site, and 2 Ag atoms have moved 0.8 Å towards the defect's site. At a charge of 0, with one unpaired electron and 67% of the atoms' spin on one C, two Ag and one Sb, it has 2 Ag at 2.13 to 2.16 Å and 2 In at 2.15 Å, where Sb had 2 Ag at 2.69 to 2.73 Å and 2 In at 2.75 Å, and lies 0.5 Å off the site, and one Ag atom has moved 1.1 Å towards the defect's site.", "These energies put the crystal 85 meV per atom above its competing phases of other formulas, so it is taken as level with them, which narrows the chemical potentials' range or fixes them.", "At a charge of 0 the defect can capture an electron from the conduction-band bottom, which frees 0.28 eV. The atoms then move, by 5.7 amu^½ Å in mass-weighted distance, and give 0.07 eV to phonons, so the emission peaks at 0.21 eV. Of that relaxation, 0.02 eV is the correction for the cell's size, mostly for the ions' polarisation beyond it. The motion and its forces are only those within the cell. They relax too little within the cell for the phonons' energy to be told from noise, but by a classical estimate the band is 0.14 eV wide at half its height at 300 K. As it came, that energy is 27 meV, for a Huang–Rhys factor of 2.7, which is only for information. The two states' parabolas cross 0.15 eV up, which is the classical barrier to capture without light. Any error in HSE06's gap passes into these energies. With so little relaxation the barrier can't be told from noise either. In our tests in GaN, this method's emission peaks were 0.15 to 0.9 eV too low.", "No growth is in equilibrium with so unstable a crystal. Its own atoms' chemical potentials are on average 0.08 eV higher than those that are used, and one element's may be many times that, which would shift the formation energies, but not the levels.", "At a charge of +1, where it isn't stable, the last carriers may be the band's own, which only so small a cell holds near the defect. Only the nearest neighbours are listed, so longer bonds may be left out."]}, "run_times": {"this_property": ["Our DFT code, r²SCAN single point, 2 runs (12 atoms): 17 s (3×3×3 k-mesh) and 32 s (96 k-points) on 4 vCPUs (AMD EPYC).", "Our DFT code, r²SCAN single point with band energies (12 atoms, 72 k-points, bands at 76 k-points): 24 s on 16 vCPUs (AMD EPYC).", "Our DFT code, r²SCAN single point with band energies, 5 runs (12 atoms, 72 k-points): from 34 s (bands at 7 k-points) to 37 s (bands at 10 k-points) on 4 vCPUs (AMD EPYC), summing to 2.9 min.", "Our DFT code, HSE06 single point with band energies, 2 runs (12 atoms, 36 k-points): 3.8 min (bands at 4 k-points) and 5.8 min (bands at 3 k-points) on 16 vCPUs (Intel Xeon).", "Our DFT code, HSE06 single point (12 atoms, 36 k-points): 4.2 min on 16 vCPUs (Intel Xeon).", "Our DFT code, r²SCAN single point with band energies (12 atoms, 60 k-points, bands at 4 k-points): 22 s on 4 vCPUs (Intel Xeon).", "Our DFT code, r²SCAN DFPT permittivity and Born charges with their ground state (12 atoms, 3×3×3 k-mesh): 3.1 min on 16 vCPUs (AMD EPYC).", "Our DFT code, r²SCAN DFPT Γ-point phonons with their ground state (12 atoms, 3×3×3 k-mesh): 54 min on 16 vCPUs (Intel Xeon).", "pydefect, finite-size charge corrections, 10 runs: 2 to 3 s each on 4 vCPUs (Intel Xeon), summing to 25 s.", "Its runs, timed or not, include those on the perfect crystal, and any on an element, but not those behind its hull of competing phases."]}}